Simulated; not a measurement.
{"formula": "CsAg5Te3", "space_group": "P4_2/mnm", "property": "point defect", "of": {"defect": "I on Te's site", "site": ["Te", "4f", 0.3998, 0.3998, 0]}, "method": {"name": "HSE06 supercell at one k-point, with the atoms held where r²SCAN+rVV10 left them after a search in PBEsol, and corrected for its size", "program": "VASP 6.6.1, with our DFT code for the band gap and the permittivities, and pydefect 0.10.1 for the correction"}, "notes": ["Only the nearest neighbours are listed, so longer bonds may be left out.", "A shallow level's depth isn't the hybrid's own, since the model takes its mass and permittivity from the study in r²SCAN.", "The remaining notes are on the crystal's structure and ground state.", "The ground state's band edges weren't searched for again with spin–orbit coupling, so its gap with that may be too wide. The ground state's two gaps alone don't show whether spin–orbit coupling has inverted the bands.", "r²SCAN+rVV10 puts Cu's and Ag's filled d levels too high, so such a compound's gap is typically 0.6 to 1.1 eV too narrow, and can close."], "caution": "Some of these results are doubtful; see the notes after them.", "values": {"host_band_gap_eV": 0.52, "stable_charges": [1, 0], "transition_levels": [{"charges": "+1/0", "above_valence_band_eV": 0.51, "below_conduction_band_eV": 0.01, "kind": "shallow donor"}]}, "structure": {"cell": {"a": 14.619, "c": 4.547}, "sites": [["Cs", "4f", 0.1114, 0.1114, 0], ["Ag", "4g", 0.1802, 0.8198, 0], ["Ag", "8i", 0.0143, 0.3977, 0], ["Ag", "8i", 0.211, 0.415, 0], ["Te", "4f", 0.3998, 0.3998, 0], ["Te", "8i", 0.1765, 0.6146, 0]], "relaxed_in": "r²SCAN+rVV10", "starting_structure": "a measured one from the Crystallography Open Database"}, "ground_state": {"method": "r²SCAN+rVV10", "program": "our DFT code", "energy_above_hull_meV_per_atom": 0, "magnetic_order": "none"}, "notes_on_the_results": {"notes": ["Charges from +1 to −1 were calculated, in a supercell of 108 atoms whose images lie 13.6 Å apart. There, at one mean-value k-point, away from Γ, VASP relaxed nine defect structures with PBEsol, and then, with r²SCAN+rVV10, the best at each charge that the defect held. A relaxation stops, often at its first step in the second functional, once it is predicted to gain under 4 meV more in the first or 8 meV in the second, and that gain is counted. One that runs out of steps may have up to 50 meV left. The size correction (after Kumagai and Oba) uses a static permittivity taken as 15.7 to 19.2 by axis. In our DFT code's perturbation theory with r²SCAN a polar vibration is too near zero in frequency to fix the permittivity, and that vibration is taken as real and very soft. That functional gives this crystal a direct gap of only 0.20 eV, so the permittivity is a rough one, from a coarse k-mesh that avoids the points of high symmetry. Of two sites it is on the one that is lowest at a charge of +1, by 0.32 eV in PBEsol. Its other charges were started only there, and on another site its levels may differ.", "VASP then ran HSE06 on two of the defect's structures and on the perfect cell, with the atoms held. Those are the states that were stable in r²SCAN or might become so, and the hybrid hasn't tested any other charge. The valence-band top is the perfect cell's highest level, moved by r²SCAN's step from its k-point to the true top, and the gap of 0.5 eV is HSE06's by our DFT code. These values leave out spin–orbit coupling, which narrows the ground state's gap by 0.09 eV.", "As the Fermi level rises through the gap, the defect's charge goes from +1 to 0. (+1/0) is shallow: no deeper state of its electron was found, and a hydrogen-like model with a calculated band mass of 0.24 free-electron masses binds it by roughly 0.011 eV. No negative state was found to be stable in the gap.", "Counting from the valence-band top, the study from r²SCAN+rVV10's energies, in the same gap, has (+1/0) shallow, about 0.011 eV from the conduction-band bottom by a hydrogen-like model.", "At a charge of +1, it has 4 Ag at 2.90 to 3.23 Å and 4 Cs at 3.95 Å, where Te had 4 Ag at 2.77 to 2.81 Å and 4 Cs at 3.84 Å.", "In HSE06 some of the charge is in a band at a charge of 0, so that state is left out.", "At a charge of −1 the extra electrons spread widely from each of the search's usual starting structures that settled in PBEsol, whose conduction band lies too low. So three distorted starting structures were relaxed again at a k-point where that band lies 0.33 eV higher. None gave a settled structure with those electrons localised in the gap. A DX centre isn't ruled out.", "These further numbers aren't settled. A state at a charge of 0 isn't counted, since some of the charge is in a band. If it is counted, then by HSE06's own states, at +1 and 0, (+1/0) lies 0.26 eV inside the conduction band. The energy of so spread an electron depends on the cell. At its one k-point, the perfect crystal's lowest empty level lies 0.30 eV above the conduction-band bottom, and the electron gains up to 0.04 eV by exchange with itself."], "on_the_method": {"known_error": "Twenty donors' levels were 0.13 eV from measured ones on average, but the eight deeper than 0.1 eV were 0.3 off and the worst 1.2."}}, "run_times": {"this_property": ["Our DFT code, r²SCAN single point (36 atoms, 12 k-points): 41 s on 4 vCPUs (AMD EPYC).", "Our DFT code, r²SCAN single point (36 atoms, 40 k-points): 25 s on 16 vCPUs (AMD EPYC).", "Our DFT code, r²SCAN single point with band energies, 2 runs (36 atoms, 32 k-points): 27 s (bands at 3 k-points) and 40 s (bands at 33 k-points) on 16 vCPUs.", "Our DFT code, HSE06 single point, 2 runs (36 atoms, 6 k-points): 3.0 to 3.5 min each on 32 vCPUs (Intel Xeon).", "Our DFT code, HSE06 single point with band energies (36 atoms, 6 k-points, bands at 3 k-points): 6.0 min on 32 vCPUs (Intel Xeon).", "Our DFT code, r²SCAN single point with band energies (36 atoms, 20 k-points, bands at 4 k-points): 49 s on 16 vCPUs (Intel Xeon).", "Our DFT code, r²SCAN DFPT permittivity and Born charges with their ground state (36 atoms, 12 k-points): 21 min on 16 vCPUs (AMD EPYC).", "Our DFT code, r²SCAN DFPT Γ-point phonons with their ground state (36 atoms, 12 k-points): 8.6 h on 16 vCPUs (Intel Xeon).", "pydefect, finite-size charge corrections, 9 runs: 2 to 3 s each on 4 vCPUs, summing to 20 s.", "Its runs, timed or not, include those on the perfect crystal, and the semilocal search for the defect's structures."]}}